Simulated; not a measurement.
{"formula": "YNiRuSi2", "space_group": "I-4m2", "property": "optical response and colour of a metal", "method": {"name": "r²SCAN", "program": "dft", "known_error": "In our tests on 21 metals, its reflectance near 633 nm missed the measured one by 4 percentage points in the median, but by 19 to 28 in copper, TiN and AuAl₂, and in an earlier test by 38 in VN."}, "notes": ["The spectrum is that of independent particles, without local fields or spin–orbit coupling. The free electrons' damping isn't calculated, but taken as 0.1 eV. The transitions between bands are smeared by 0.1 eV, and their lifetimes, which would smooth peaks and dips, are left out.", "A reflectance is a flat surface's at normal incidence, and the colour is that of its mirror reflection in daylight. They and ε are means over polarisations. The film is free-standing and has that mean ε, and the sunlight is AM1.5G. The sphere is far smaller than the wavelength, and a value for a range is a mean over photon energy.", "The lowest plasmon is taken as the first energy at which ε₁ rises through zero with an ε₂ under 2, or under 5 if that zero is sharp. The strongest peak of energy loss can lie far higher. Over 8 eV ε₁ often grazes zero, so the plasmon can be many eV wide, and another zero could have counted. Its energy hasn't been tested against measurement."], "structure": {"cell": {"a": 3.951, "c": 9.973}, "sites": [["Y", "2a", 0, 0, 0], ["Ni", "2c", 0, 0.5, 0.25], ["Ru", "2d", 0, 0.5, 0.75], ["Si", "4e", 0, 0, 0.3756]], "relaxed_in": "r²SCAN", "starting_structure": "a calculated one, made by putting other elements into a structure from the Materials Project or the Crystallography Open Database and relaxing it with the learned potential PET-OMat"}, "values": {"unscreened_plasma_energy_of_free_electrons_eV": 4.17, "least_unscreened_plasma_energy_over_polarisations_eV": 3.68, "polarisation_of_plasmon_and_onset": "along c", "lowest_plasmon_eV": 17.06, "interband_onset_eV": null, "reflectance_percent": {"450 nm": 39, "550 nm": 48, "633 nm": 59, "650 nm": 58}, "permittivity_at_633_nm": {"ε1": -5.7, "ε2": 18}, "interband_ε2": {"0.5 eV": 47, "0.75 eV": 42, "1 eV": 33, "1.25 eV": 26, "1.5 eV": 21, "2 eV": 16, "3 eV": 9.9, "5 eV": 6.9}, "plasmonic_quality_−ε1/ε2_at_633_nm": 0.33, "colour_CIELAB": {"L*": 76, "a*": 5, "b*": 11, "C*": 12}, "sunlight_absorbed_by_an_opaque_piece_percent": 43, "daylight_through_a_10_nm_film_percent": 34, "width_of_hyperbolic_range_eV": 0.0, "absorption_of_a_small_sphere_in_water_um2_per_um3": {"400 to 700 nm": 20, "700 to 1350 nm": 5.5}, "mean_interband_ε2_from_800_to_2500_nm": 33}, "ground_state": {"method": "r²SCAN", "program": "dft", "energy_above_hull_meV_per_atom": 15, "magnetic_order": "none"}, "notes_on_the_results": {"notes": ["The free electrons' plasma energy is 4.17 eV (3.7 across c and 5.0 along c). The plasmon is given for light polarised along c, where the crystal conducts best. That polarisation's ε₁ first rises through zero at 2.33 eV, but with an ε₂ of 6.4 that is too damped to count as a plasmon. The lowest zero that is sharp, or has little loss, is the plasmon at 17.06 eV.", "Up to 8 eV, the mean ε₂ of the transitions between bands has local peaks of 48 at 0.5 eV and 8.9 at 7.1 eV. For light polarised along c, the ε₂ of the transitions between bands is already over 1 at 0.3 eV, the lowest energy that is looked at, so no onset is given. A clear window, in which it stays under 1 just above the plasmon, is looked for only where the plasmon lies under 5 eV.", "At 633 nm, depending on the polarisation, it reflects 61% across c and 54% along c, a contrast of 7 points.", "The absorption of a small sphere of it in water has no strong, clear peak between 0.5 and 5 eV, but rises to 50 μm² per μm³ by 5 eV. The sphere's plasmon needs ε₁ near −3.5 and a small ε₂.", "From 0.63 eV to 1.69 eV, ε₁ is negative for one polarisation and positive for another, and that is the widest of several such stretches. But to count as hyperbolic it has to be larger in size than ε₂ in both, and no such range is 0.05 eV wide. Within that stretch it comes nearest at 0.80 eV, where ε is 9.0 + 37i across c and −49 + 55i along c."]}, "run_times": {"this_property": ["r²SCAN single point with independent-particle optics (5 atoms, 864 k-points, 68 bands, k·p interpolation between the k-points): 49 s on 4 vCPUs (AMD EPYC)."]}}